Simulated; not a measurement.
{"formula": "Mg(OH)2", "space_group": "P-3m1", "property": "the elastic constants, and the bulk, shear and Young's moduli", "method": {"name": "small strains, starting from the crystal as relaxed in PBEsol", "program": "our DFT code", "run_in": "PBEsol", "as_run": ["Our DFT code strained the relaxed crystal, in PBEsol."], "by_quantity": ["bulk modulus: PBEsol, Hill's mean"], "in_general": "The cell is strained slightly along each independent direction, its atoms are relaxed, and the elastic constants are read from the stresses, in the ground state's own method and magnetic order. The moduli are Hill's means for a dense polycrystal at 0 K. They say how a perfect crystal gives at first, and nothing of when it yields or breaks. Our DFT code, VASP or ABINIT gives the forces and stresses, and our own scripts fit the constants to them. Outside our DFT code they also relax the atoms, and they correct VASP's stress for its cutoff."}, "notes": ["Our DFT code strained the relaxed crystal, in PBEsol."], "values": {"bulk_modulus_in_GPa": 56, "shear_modulus_in_GPa": 41, "Young's_modulus_in_GPa": 100}, "structure": {"cell": {"a": 3.151, "c": 4.579}, "sites": [["Mg", "1a", 0, 0, 0], ["O", "2d", "1/3", "2/3", 0.2267], ["H", "2d", "1/3", "2/3", 0.4395]], "relaxed_in": "PBEsol", "starting_structure": "a measured one from the Crystallography Open Database"}, "notes_on_the_results": {"notes": ["Elastic constants in GPa (atoms relaxed under strains of about 1%, x along a and y in the plane of a and b): C₁₁ = 165, C₁₂ = 47.3, C₁₃ = 13.7, C₃₃ = 73.6, C₄₄ = 27.7, C₁₄ = −0.7.", "A polycrystal, by Hill's mean: bulk modulus 55.7 GPa, shear modulus 41.5 GPa, Young's modulus 99.7 GPa, Poisson's ratio 0.20."]}, "run_times": {"this_calculation": ["Our DFT code, PBEsol relaxation in a fixed cell for the elastic constants, 5 runs (5 atoms, 486 k-points): from 1 s (1 step) to 7 s (5 steps) on 4 vCPUs (Intel Xeon), summing to 27 s."]}}